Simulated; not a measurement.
{"formula": "AgMgPO4", "space_group": "I-4", "property": "band gap", "method": {"name": "HSE06, without phonons or spin–orbit coupling, but for the values that name the coupling", "program": "dft"}, "notes": ["Coordinates of k are in the reciprocal axes of the conventional cell."], "caution": "The crystal's structure or ground state is in some doubt; see the notes after the results.", "structure": {"cell": {"a": 5.133, "c": 7.637}, "sites": [["Ag", "2a", 0, 0, 0], ["Mg", "2b", 0, 0, 0.5], ["P", "2c", 0, 0.5, 0.25], ["O", "8g", 0.133, 0.2917, 0.3646]], "relaxed_in": "r²SCAN", "starting_structure": "a calculated one from the Alexandria database"}, "values": {"band_gap_eV": 4.15, "gap_type": "indirect", "valence_top_at": "zone-boundary point k = (0, 0, 1)", "conduction_bottom_at": "Γ", "least_direct_gap_eV": 4.7, "least_direct_gap_at": "Γ", "band_gap_with_spin_orbit_eV": 4.1}, "ground_state": {"method": "r²SCAN", "program": "dft", "energy_above_hull_meV_per_atom": 38, "band_gap_eV": 2.8, "magnetic_order": "none"}, "notes_on_the_results": {"notes": ["The gap with spin–orbit coupling is HSE06's, less the 0.05 eV that the coupling takes from the gap in r²SCAN on this structure.", "The remaining notes are on the crystal's structure and ground state.", "The crystal lies 38 meV per atom above another structure of this formula, one built by analogy with a form of AgCoPO₄, in space group P-1."], "on_the_method": {"known_error": "In our tests on crystals other than halides to which it gave 4 to 6 eV, HSE06 missed 14 measured band gaps by 0.4 eV on average, nearly always too narrow, and 28 edges of absorption by as much, either way."}}, "run_times": {"this_property": ["HSE06 single point with band energies (7 atoms, 5×5×5 k-mesh, bands at 4 k-points): 15 s on 16 vCPUs (AMD EPYC).", "r²SCAN+SOC single point with band energies (7 atoms, 5×5×5 k-mesh, with a search for the band edges over many further k-points): 10 s on 16 vCPUs (AMD EPYC).", "Together these used 6.7 vCPU-minutes.", "Of these, the runs added for a study of the band edges with spin–orbit coupling (methods run: r²SCAN+SOC) used 2.7 vCPU-minutes.", "A calculation may also rest on runs that weren't added for it."]}}